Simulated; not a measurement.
{"formula": "C7H8Cu2N16", "space_group": "P-1", "property": "Bader charges", "method": {"name": "r²SCAN+rVV10, with Bader's analysis of the density", "program": "our DFT code", "known_error": "In our tests on over 100 crystals, our DFT code's and VASP's mean charges of an element differed by 0.01 e in the median, and by about 0.3 e at most, in perchlorates, where our DFT code's match a calculation with all the electrons."}, "notes": ["Sites are numbered by element in the order of the structure's list, and are given only where an element's atoms differ by 0.05 e or more.", "A Bader charge is not an oxidation state: in a salt it's usually smaller, and in an alloy it also counts how the atoms share the space.", "Our own script averages the atoms' charges, and gives any maximum of the density on a bond between two like atoms of a non-metal or metalloid to those atoms.", "The remaining notes are on the crystal's structure and ground state.", "r²SCAN makes azides too stable beside N₂. So an azide can seem stable though the real one would release energy by giving off N₂.", "Without a U, the gap in r²SCAN+rVV10 of a compound with moments on an open d shell can be several times too narrow.", "r²SCAN+rVV10 can choose the wrong magnetic order, or give one to a crystal that really has none."], "caution": "The crystal's structure or ground state is in some doubt; see the notes after the results.", "values": {"mean_charges_e": {"Cu": 1.11, "C": 0.36, "N": -0.37, "H": 0.14}, "charges_of_unlike_sites_e": {"C1": 0.41, "C2": 0.74, "C3": 0.48, "C4": 0.46, "C5": 0.41, "C6": 0.01, "C7": 0.01, "N1": -0.09, "N2": -0.87, "N3": -0.43, "N4": -0.79, "N5": -0.2, "N6": -0.22, "N7": -0.35, "N8": 0.03, "N9": -0.79, "N10": -0.88, "N11": -0.4, "N12": -0.15, "N13": -0.19, "N14": 0.0, "N15": -0.21, "N16": -0.32, "H1": 0.17, "H2": 0.13, "H3": 0.15, "H4": 0.14, "H5": 0.11, "H6": 0.16, "H7": 0.12, "H8": 0.13}, "mean_basin_volumes_Å3": {"Cu": 10.6, "C": 10.4, "N": 12.9, "H": 5.5}}, "structure": {"cell": {"a": 7.039, "b": 9.718, "c": 11.799, "alpha": 110.93, "beta": 96.98, "gamma": 102.15}, "sites": [["Cu", "2i", 0.1176, 0.3912, 0.1891], ["Cu", "2i", 0.2393, 0.5017, 0.9835], ["C", "2i", 0.1694, 0.9494, 0.7153], ["C", "2i", 0.1837, 0.2163, 0.3603], ["C", "2i", 0.244, 0.8782, 0.8692], ["C", "2i", 0.2489, 0.614, 0.4615], ["C", "2i", 0.2809, 0.4572, 0.5548], ["C", "2i", 0.2975, 0.6093, 0.5781], ["C", "2i", 0.3209, 0.9757, 0.813], ["N", "2i", -0.0095, 0.2004, 0.6515], ["N", "2i", 0.0146, 0.8417, 0.716], ["N", "2i", 0.0347, 0.3384, 0.0051], ["N", "2i", 0.0569, 0.7973, 0.8104], ["N", "2i", 0.0574, 0.7875, 0.072], ["N", "2i", 0.0785, 0.316, 0.7309], ["N", "2i", 0.1719, 0.4405, 0.8055], ["N", "2i", 0.1509, 0.9047, 0.1433], ["N", "2i", 0.206, 0.4734, 0.3719], ["N", "2i", 0.2254, 0.3792, 0.431], ["N", "2i", 0.2714, 0.5775, 0.1703], ["N", "2i", 0.3953, 0.284, 0.1537], ["N", "2i", 0.4098, 0.6774, 0.2458], ["N", "2i", 0.4615, 0.2262, 0.682], ["N", "2i", 0.4634, 0.3108, 0.0768], ["N", "2i", 0.4762, 0.6657, 1.0063], ["H", "2i", 0.1584, 1.0007, 0.6484], ["H", "2i", 0.1926, 0.16, 0.4249], ["H", "2i", 0.2895, 0.1936, 0.3006], ["H", "2i", 0.2403, 0.7103, 0.4378], ["H", "2i", 0.3138, 0.8609, 0.9476], ["H", "2i", 0.3069, 0.3999, 0.6158], ["H", "2i", 0.3408, 0.703, 0.6677], ["H", "2i", 0.4667, 0.0543, 0.8387]], "relaxed_in": "r²SCAN+rVV10", "starting_structure": "a measured one from the Crystallography Open Database"}, "ground_state": {"method": "r²SCAN+rVV10", "program": "our DFT code", "energy_above_hull_meV_per_atom": 419, "magnetic_order": "ferrimagnetic", "kind_of_order_is_decided_in_this_method": false}, "notes_on_the_results": {"notes": ["The basins leave out 4% of the cell, where the density is under 0.001 electrons per bohr³.", "The remaining notes are on the crystal's structure and ground state.", "Its volume ends 6% smaller than in the measured structure from which it began. The calculation leaves out thermal and zero-point expansion.", "The magnetic order is undecided, since the lowest states are too close to rank with confidence."]}, "run_times": {"this_property": ["Our DFT code, r²SCAN+rVV10 single point with Bader charges (66 atoms, 72 k-points, spin-polarised): 4.7 min on 16 vCPUs (Intel Xeon)."]}}